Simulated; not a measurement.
{"formula": "SrMoO4", "space_group": "I4_1/a", "property": "relaxed structure and formation energy", "method": {"name": "r²SCAN", "program": "dft", "known_error": "On oxides and halides in our tests, it missed measured formation enthalpies by 0.07 eV per atom and volumes by 1% on average. Its competing phases and elements may have used one too. Put on one zero, their energies agreed within 0.13 meV per atom in nine of ten, but about one magnetic run in fifty ended in another state."}, "notes": ["A learned potential took the relaxation's first steps, and DFT finished it. No distortion of lower symmetry was looked for, except any that an order of spins or orbitals brings, so the crystal may be unstable against one.", "The hull is built from a list of measured and predicted phases of these elements, in the same method. Most of those were relaxed by a learned potential and then loosely by DFT, which in a few left the potential's cell as it was.", "In our tests the cohesive energies of 22 transition metals missed by 0.4 eV per atom on average, and a compound carries its elements' errors in proportion.", "The formation energy is relative to fcc Sr (ferromagnetic in r²SCAN, unlike the real metal; the moments lower that metal by about 8 meV per Sr atom), bcc Mo and O₂ molecules.", "In a wide-gap oxide of Ti, V, Nb, Ta, Mo or W, the gap in r²SCAN is typically 0 to 15% below the measured edge of absorption, by our tests."], "structure": {"origin_choice": 2, "cell": {"a": 5.411, "c": 11.984}, "sites": [["Sr", "4a", 0, 0.25, 0.125], ["Mo", "4b", 0, 0.25, 0.625], ["O", "16f", 0.1379, 0.0137, 0.7065]], "relaxed_in": "r²SCAN", "before_relaxation": {"source": "a measured one from the Crystallography Open Database", "space_group": "I4_1/a", "origin_choice": 2, "cell": {"a": 5.395, "c": 12.026}, "sites": [["Sr", "4a", 0, 0.25, 0.125], ["Mo", "4b", 0, 0.25, 0.625], ["O", "16f", 0.1354, 0.0127, 0.7067]]}}, "values": {"formation_energy_eV_per_atom": -2.772, "energy_above_hull_meV_per_atom": 0, "cohesive_energy_eV_per_atom": 5.9, "band_gap_eV": 4.16, "gap_is_direct": true, "least_direct_gap_eV": 4.16, "density_g_per_cm3": 4.69, "volume_Å3_per_atom": 14.62, "magnetic_order": "none", "dimensions_of_bonding": 3, "is_polar": false, "nearest_neighbours_Å": {"Mo–O": 1.77, "Sr–O": 2.58}, "neighbours": {"Sr": "8 O (4 at 2.58 and 4 at 2.61 Å) [SrO₈ triangular dodecahedron]", "Mo": "4 O at 1.77 Å [MoO₄ tetrahedron]", "O": "1 Mo at 1.77 Å and 2 Sr at 2.58 and 2.61 Å"}, "shortest_distances_of_other_pairs_Å": {"Sr–Mo": 3.83}, "lowest_mixture_of_other_formulas": [{"formula": "Sr3MoO6", "space_group": "P1", "share_of_atoms": 0.556, "formation_energy_eV_per_atom": -2.873, "structure_is_by_analogy": true}, {"formula": "MoO3", "space_group": "P2_1/c", "share_of_atoms": 0.444, "formation_energy_eV_per_atom": -2.069, "structure_is_from": "the Materials Project"}], "energy_above_that_mixture_meV_per_atom": -256}, "measured": ["Measured at an unlisted temperature: a = 5.395 Å and c = 12.026 Å (Bernuy-Lopez et al., Chemistry of Materials, 2007; COD 4001303). The relaxed volume is 0.2% larger. In the measured cell, the relaxed fractional coordinates put every atom within 0.02 Å of its measured place.", "The measured enthalpy of formation is −2.676 eV per atom, at room temperature, taken here to be of the form with space group I4_1/a (quoted by Friedrich et al., arXiv:1811.08952, 2018).", "The measured bulk modulus is 71 ± 3 GPa, at room temperature, by x-ray diffraction under pressure, on a powder (Errandonea et al., arXiv:0708.0028, 2007).", "The measured slope of the bulk modulus with pressure is 4.2, at room temperature, by x-ray diffraction under pressure, on a powder (Errandonea et al., arXiv:0708.0028, 2007).", "The measured pressure of the first change of structure is 12.2 GPa, to the monoclinic fergusonite structure, at room temperature, by x-ray diffraction, on a powder (Errandonea et al., arXiv:0708.0028, 2007).", "The measured melting point is 1763 K (quoted by Farley, thesis, 1973).", "The measured heat capacity is 19.37 J/(K·mol of atoms), at 300 K (Popov et al., Crystallography Reports, 2015).", "The measured standard entropy is 22.76 J/(K·mol of atoms), at 298.15 K, by relaxation calorimetry (Morishita and Houshiyama, Materials Transactions, 2015).", "The measured thermal conductivity of the lattice is 4.16 W/(m K), along c (quoted by Farley, thesis, 1973).", "The measured thermal conductivity of the lattice is 4.2 W/(m K), in the basal plane, at 300 K, on a single crystal (Popov et al., Crystallography Reports, 2015).", "The measured highest Raman-active phonon that isn't an LO mode is 888 cm⁻¹, by Raman scattering, on a single crystal (Frank et al., Crystals, 2019).", "The measured refractive index is 1.871, for light of 1,600 nm polarised along c, by minimum deviation in a prism, on a single crystal (Bond, Journal of Applied Physics, 1965).", "The measured refractive index is 1.868, for light of 1,600 nm polarised in the basal plane, by minimum deviation in a prism, on a single crystal (Bond, Journal of Applied Physics, 1965).", "The measured quadrupole coupling of its Sr atoms is 22.8 MHz, for ⁸⁷Sr, by nuclear magnetic resonance, on a powder (Faucher, thesis, 2016).", "The measured elastic constants are C₁₁ = 119 GPa, C₁₂ = 62 GPa, C₁₃ = 48 GPa, C₃₃ = 104 GPa, C₄₄ = 34.9 GPa and C₆₆ = 42 GPa, from ultrasound velocities, on a single crystal (Farley et al., Journal of Physics C Solid State Physics, 1973).", "A measured enthalpy of formation is usually for about 298 K, and from the elements in their standard states. It includes zero-point motion and the heat that the compound and its elements take up from 0 K, which a calculated formation energy leaves out.", "Measured: density 4.662 g/cm³ (298 K).", "Measured: density 4.662 g/cm³ (scheelite).", "Measured: formation enthalpy -369.8 kcal/mol, or -2.673 eV/atom (298 K).", "Measured: formation enthalpy -1548 kJ/mol (powder, 298.15 K, solution calorimetry).", "Measured: formation enthalpy -371.3 kcal/mol, or -2.684 eV/atom (298 K).", "Measured: volume 14.64 Å³/atom (298 K, diffraction).", "Measured: volume 14.59 Å³/atom (diffraction).", "Measured: volume 14.71 Å³/atom (diffraction)."], "notes_on_the_results": {"notes": ["Through its 8 O, Sr shares edges with 4 Sr, and corners with 8 Mo. Through its 4 O, Mo shares corners with 8 Sr.", "The MoO₃ in the mixture lies 28 meV per atom below a measured form, which is in space group Pnma (COD 9014987).", "Learned potentials relaxed some other structures of this formula and put them higher, and DFT didn't calculate them, so one may still be lower. The nearest are in space groups P2_1/c and C2/m, and are estimated to lie about 55 and 100 meV per atom higher.", "The relaxed crystal is itself among the listed phases, one from the Materials Project, and the Materials Project or the COD lists a sample in its space group.", "No moments survive from a start with parallel spins.", "The band gap is direct, at Γ."]}, "run_times": {"relaxation_and_ground_state": ["r²SCAN single point, 2 runs (12 atoms): 5 s (75 k-points, spin-polarised) and 5 s (200 k-points) on 4 vCPUs (AMD EPYC).", "r²SCAN relaxation (12 atoms, 75 k-points, 5 steps): 5 s on 4 vCPUs (AMD EPYC).", "r²SCAN single point with band energies, 2 runs (12 atoms, 75 k-points): 4 s (bands at 3 k-points) and 5 s (bands at 49 k-points) on 4 vCPUs (AMD EPYC).", "Together these used 96 vCPU-seconds."]}}